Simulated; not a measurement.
{"conductor": "W (bcc)", "space_group": "Im-3m (229)", "shape": "a free-standing (110) film", "atoms_in_the_bare_cut's_repeat": "W5", "cover_on_the_upper_face": "F", "nominal_thickness_nm_at_r²SCAN's_lattice": 1.12, "series": ["The (110) films of W (bcc), with F on the upper face", "Covers on the 1.12 nm (110) film of W (bcc)"], "about": "The ballistic conductance counts the channels that are open along the current, with the atoms at rest. It's the most that this perfect periodic structure could pass, with ideal contacts, and isn't a resistivity: a real line conducts far less once it's longer than a mean free path, and roughness can scatter its surface's states most.", "method": "Plane-wave PAW DFT in VASP, in r²SCAN, PBEsol, RPBE and PBEsol+SOC, at 450 eV, with the datasets F and W_sv, about 13 Å of vacuum and no dipole correction. The structure is r²SCAN's, and in PBEsol and RPBE it's scaled evenly to that method's own bulk volume, without being relaxed again. PBEsol+SOC adds spin–orbit coupling to PBEsol's converged potential, without further self-consistency. The self-consistent run, which gives the work function, has a Gaussian smearing of 0.06 eV, and k-points that span 60 Å or more. In its fixed potential we took the bands and their slopes at 330 k-points in r²SCAN. Our own script then continued each level linearly across its cell of that mesh, found the chemical potential at 300 K, and averaged the number of open channels over the electrons' energies. The bulk's values are calculated likewise, along the same direction. The nominal thickness is that of a layer that holds the conductor's atoms at the bulk's mean volume for an atom. The adsorption energy is over the bare film and half of a molecule of F2, at 0 K and with no zero-point energy, so a negative one binds. 1 fΩ m² is 10⁻¹⁵ Ω m², and one quantum is 77.5 µS.", "structure_found_by": "It's a flat cut through the crystal. It keeps r²SCAN's bulk lattice along its plane, in the shortest repeat. PBEsol relaxed all its atoms, both as cut and from a shaken start with no symmetry. The shaken one ended no lower, to within 4 meV, so r²SCAN then relaxed the other. Longer repeats and other packings weren't searched, so it needn't be the lowest form, and a real film might reconstruct or break up. One F atom in each 2 of those repeats was then set on the upper face at 6 places in turn, and the whole film was shaken and relaxed in PBEsol. Those ended up to 0.21 eV apart, and r²SCAN relaxed the lowest, in any symmetry that it nearly had and that cost it no energy. It did the same for the next that was over 0.02 eV higher, and this is the lower of the two. Other coverages, other orders and starts beneath the face weren't tried. The cover has one atom in every 2 repeats of the bare film, or 7.0 per nm². It's perfectly ordered, so it changes the bands but scatters nothing. Its atoms lie 3.2 Å apart, in rows that are 4.5 Å apart and run at 55° to [1-1-1] and 0° to [001]. r²SCAN's relaxation has 0.1 eV of smearing, and k-points that span 40 Å or more. With those it also tried a start with parallel moments and one with mixed signs. No moment of 0.1 μB stayed that lowers the cell by 3 meV, so the final runs start with no spin.", "tests": "Our sums gave free electrons' exact conductance within 1% in one, two and three dimensions, but they can miscount at a node or a small gap, usually upwards, unless the mesh there is very fine. Several metals' bulk conductances are within about 1% of those that a second code, our DFT code, gave by another method, and CoSi's and CuAl2's within 3%. A finer mesh moved most tested bulks' by at most about 1%. In seven films, of Cu, Ru, Mo, NiAl, MoP, CoSi and NbAs, a cutoff of 600 eV, 5 Å more vacuum, denser k-points or a finer mesh for the bands moved r²SCAN's conductance by at most 1.1%, its excess energy by 0.4% and its work function by 0.03 eV (0.7%). ", "lab_check": "The conductance hasn't been checked against measurements. The work functions missed our check, on 24 clean faces of ten elements, in films of 1.5 nm or more, against Derry, Kern and Worth's recommended values (as arXiv:1902.07811 quotes them). On average r²SCAN's were 0.28 eV (5.9%) off, PBEsol's 0.20 eV (4.2%) and RPBE's 0.41 eV (8.7%), mostly too low, where our mark was 5%. Their changes between faces were 38 to 43% off, against a mark of 35%, though about 89% had the right sign.", "results": {"r²SCAN": {"ballistic_conductance_along": {"[1-1-1]": {"in_quanta_of_2e2_over_h_per_nm_of_width": 13.4, "per_area_of_the_cross_section_per_fOhm_m2": 0.925, "the_bulk's_per_fOhm_m2": 0.834, "over_the_bulk's": 1.11, "over_the_bare_film's": 0.816, "quanta_with_the_chemical_potential_shifted_by_eV": {"-0.2": 13.2, "-0.1": 13.0, "+0.1": 14.3, "+0.2": 14.7}, "conductivity_over_the_bulk's_if_all_states_had_one_lifetime": 0.799}, "[001]": {"in_quanta_of_2e2_over_h_per_nm_of_width": 13.7, "per_area_of_the_cross_section_per_fOhm_m2": 0.945, "the_bulk's_per_fOhm_m2": 0.875, "over_the_bulk's": 1.08, "over_the_bare_film's": 0.775, "quanta_with_the_chemical_potential_shifted_by_eV": {"-0.2": 13.6, "-0.1": 13.8, "+0.1": 14.9, "+0.2": 15.6}, "conductivity_over_the_bulk's_if_all_states_had_one_lifetime": 0.83}}, "density_of_states_at_the_chemical_potential_per_eV_and_atom_of_the_conductor": 0.572, "the_bulk's_density_of_states": 0.37, "mean_of_the_two_faces'_work_functions_eV": 5.02, "adsorption_energy_eV_per_atom": -4.1}, "PBEsol": {"lengths_scaled_by": 0.9949, "ballistic_conductance_along": {"[1-1-1]": {"in_quanta_of_2e2_over_h_per_nm_of_width": 14.3, "per_area_of_the_cross_section_per_fOhm_m2": 0.989, "the_bulk's_per_fOhm_m2": 0.953, "over_the_bulk's": 1.04, "over_the_bare_film's": 0.807, "quanta_with_the_chemical_potential_shifted_by_eV": {"-0.2": 13.7, "-0.1": 13.6, "+0.1": 15.3, "+0.2": 16.1}, "conductivity_over_the_bulk's_if_all_states_had_one_lifetime": 0.757}, "[001]": {"in_quanta_of_2e2_over_h_per_nm_of_width": 14.3, "per_area_of_the_cross_section_per_fOhm_m2": 0.994, "the_bulk's_per_fOhm_m2": 0.989, "over_the_bulk's": 1.0, "over_the_bare_film's": 0.775, "quanta_with_the_chemical_potential_shifted_by_eV": {"-0.2": 14.1, "-0.1": 14.1, "+0.1": 15.6, "+0.2": 16.9}, "conductivity_over_the_bulk's_if_all_states_had_one_lifetime": 0.775}}, "density_of_states_at_the_chemical_potential_per_eV_and_atom_of_the_conductor": 0.642, "the_bulk's_density_of_states": 0.442, "mean_of_the_two_faces'_work_functions_eV": 5.02, "adsorption_energy_eV_per_atom": -3.94}, "RPBE": {"lengths_scaled_by": 1.008, "ballistic_conductance_along": {"[1-1-1]": {"in_quanta_of_2e2_over_h_per_nm_of_width": 13.4, "per_area_of_the_cross_section_per_fOhm_m2": 0.916, "the_bulk's_per_fOhm_m2": 0.862, "over_the_bulk's": 1.06, "over_the_bare_film's": 0.794, "quanta_with_the_chemical_potential_shifted_by_eV": {"-0.2": 13.3, "-0.1": 13.1, "+0.1": 14.5, "+0.2": 15.3}, "conductivity_over_the_bulk's_if_all_states_had_one_lifetime": 0.743}, "[001]": {"in_quanta_of_2e2_over_h_per_nm_of_width": 13.6, "per_area_of_the_cross_section_per_fOhm_m2": 0.931, "the_bulk's_per_fOhm_m2": 0.901, "over_the_bulk's": 1.03, "over_the_bare_film's": 0.775, "quanta_with_the_chemical_potential_shifted_by_eV": {"-0.2": 13.4, "-0.1": 13.4, "+0.1": 14.8, "+0.2": 15.9}, "conductivity_over_the_bulk's_if_all_states_had_one_lifetime": 0.786}}, "density_of_states_at_the_chemical_potential_per_eV_and_atom_of_the_conductor": 0.646, "the_bulk's_density_of_states": 0.428, "mean_of_the_two_faces'_work_functions_eV": 4.83, "adsorption_energy_eV_per_atom": -3.64}, "PBEsol+SOC": {"lengths_scaled_by": 0.9949, "ballistic_conductance_along": {"[1-1-1]": {"in_quanta_of_2e2_over_h_per_nm_of_width": 12.6, "per_area_of_the_cross_section_per_fOhm_m2": 0.877, "the_bulk's_per_fOhm_m2": 0.869, "over_the_bulk's": 1.01, "over_the_bare_film's": 0.782, "quanta_with_the_chemical_potential_shifted_by_eV": {"-0.2": 12.6, "-0.1": 12.7, "+0.1": 13.4, "+0.2": 14.7}, "conductivity_over_the_bulk's_if_all_states_had_one_lifetime": 0.707}, "[001]": {"in_quanta_of_2e2_over_h_per_nm_of_width": 12.8, "per_area_of_the_cross_section_per_fOhm_m2": 0.89, "the_bulk's_per_fOhm_m2": 0.89, "over_the_bulk's": 0.999, "over_the_bare_film's": 0.793, "quanta_with_the_chemical_potential_shifted_by_eV": {"-0.2": 12.8, "-0.1": 12.7, "+0.1": 13.8, "+0.2": 15.0}, "conductivity_over_the_bulk's_if_all_states_had_one_lifetime": 0.772}}, "density_of_states_at_the_chemical_potential_per_eV_and_atom_of_the_conductor": 0.612, "the_bulk's_density_of_states": 0.411}}, "agreement_on_the_conductance_per_area": {"[1-1-1]": {"range_across_methods_as_percent_of_their_mean": 12, "it_is": "within 3% of the bulk's in at least one method"}, "[001]": {"range_across_methods_as_percent_of_their_mean": 11, "it_is": "within 3% of the bulk's in at least one method"}}, "inside_the_film": {"about": "In r²SCAN. The shares of the conductance along [1-1-1] weigh each state by its projections on the atoms' spheres, which favour d orbitals.", "layers": 5, "spacings_of_the_top_layers_in_the_bulk_and_here_A": [[2.244, 2.176], [2.244, 2.251], [2.244, 2.252]], "the_cover": {"atoms_per_nm2": 7.0, "height_over_the_conductor's_highest_atom_A": 1.59, "bonds_within_1.25_times_its_shortest_A": {"W": [2.13, 2.13]}, "percent_of_the_conductance": 1.9}, "percent_of_the_conductance_by_layer_from_the_top": [["W2", 27.2], ["W2", 14.1], ["W2", 13.8], ["W2", 13.5], ["W2", 29.5]]}, "structure_in_r²SCAN": {"repeat_A": [[1.8318, 2.5906, 0.0], [-3.6636, 2.5906, 0.0]], "currents'_directions": {"[1-1-1]": [1.0, 0.0, 0.0], "[001]": [0.577, 0.816, 0.0]}, "atoms_A": [["W", 0.063, 0.022, 7.53], ["W", 0.978, 1.32, 9.691], ["W", 0.065, 0.026, 11.942], ["W", 0.983, 1.328, 14.193], ["W", 0.183, 0.018, 16.369], ["W", -0.854, 2.616, 7.53], ["W", 0.063, 3.909, 9.691], ["W", -0.856, 2.612, 11.942], ["W", 0.058, 3.9, 14.193], ["W", -0.974, 2.62, 16.369], ["F", -0.395, 1.319, 17.955]]}, "run_times": ["r²SCAN relaxation of a bulk crystal, in VASP, 2 runs (1 atoms): 13 to 32 s each on 16 vCPUs (AMD EPYC, Intel Xeon).", "r²SCAN bands of a bulk crystal, in VASP (1 atoms): 272 s on 16 vCPUs (AMD EPYC).", "PBEsol relaxation of a bulk crystal, in VASP, 2 runs (1 atoms): 5 to 12 s each on 16 vCPUs (AMD EPYC).", "PBEsol bands of a bulk crystal, in VASP (1 atoms): 67 s on 16 vCPUs (Intel Xeon).", "RPBE relaxation of a bulk crystal, in VASP, 2 runs (1 atoms): 11 to 16 s each on 16 vCPUs (AMD EPYC, Intel Xeon).", "RPBE bands of a bulk crystal, in VASP (1 atoms): 48 s on 16 vCPUs (Intel Xeon).", "PBEsol bands with spin–orbit coupling of a bulk crystal, in VASP (1 atoms): 193 s on 16 vCPUs (Intel Xeon).", "PBEsol relaxation of a film, in VASP, 10 runs (5 to 11 atoms): 92 to 2,503 s each on 16 vCPUs (AMD EPYC, Intel Xeon).", "r²SCAN relaxation of a film, in VASP, 3 runs (5 to 11 atoms): 196 to 1,165 s each on 16 vCPUs (AMD EPYC).", "r²SCAN single point of a film, in VASP, 7 runs (5 to 11 atoms): 135 to 2,124 s each on 16 vCPUs (AMD EPYC, Intel Xeon).", "r²SCAN bands of a film, in VASP, 2 runs (5 to 11 atoms): 1,572 to 3,233 s each on 16 vCPUs (AMD EPYC).", "r²SCAN single point of a bulk crystal, in VASP (1 atoms): 51 s on 16 vCPUs (Intel Xeon).", "PBEsol bands of a film, in VASP, 2 runs (5 to 11 atoms): 620 to 1,535 s each on 16 vCPUs (AMD EPYC).", "PBEsol single point of a bulk crystal, in VASP (1 atoms): 38 s on 16 vCPUs (Intel Xeon).", "RPBE bands of a film, in VASP, 2 runs (5 to 11 atoms): 706 to 1,047 s each on 16 vCPUs (AMD EPYC).", "RPBE single point of a bulk crystal, in VASP (1 atoms): 40 s on 16 vCPUs (Intel Xeon).", "PBEsol bands with spin–orbit coupling of a film, in VASP, 2 runs (5 to 11 atoms): 2,676 to 5,263 s each on 16 vCPUs (AMD EPYC, Intel Xeon).", "PBEsol relaxation of a film, in VASP, which ended unfinished (11 atoms): 2,586 s on 16 vCPUs (Intel Xeon).", "r²SCAN relaxation of a molecule, in VASP, 2 runs (2 atoms): 22 to 31 s each on 16 vCPUs (AMD EPYC).", "r²SCAN single point of a molecule, in VASP (2 atoms): 42 s on 16 vCPUs (AMD EPYC).", "PBEsol single point of a film, in VASP (5 atoms): 66 s on 16 vCPUs (Intel Xeon).", "PBEsol relaxation of a molecule, in VASP, 2 runs (2 atoms): 6 to 47 s each on 16 vCPUs (AMD EPYC).", "PBEsol single point of a molecule, in VASP (2 atoms): 12 s on 16 vCPUs (AMD EPYC).", "RPBE single point of a film, in VASP (5 atoms): 89 s on 16 vCPUs (AMD EPYC).", "RPBE relaxation of a molecule, in VASP, 2 runs (2 atoms): 8 to 17 s each on 16 vCPUs (AMD EPYC).", "RPBE single point of a molecule, in VASP (2 atoms): 12 s on 16 vCPUs (AMD EPYC)."]}